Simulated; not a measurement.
{"formula": "Cs3RbZn2Sn2", "space_group": "Pm", "property": "Mössbauer parameters", "of": {"nucleus": "119Sn"}, "method": {"name": "r²SCAN", "program": "dft", "known_error": "In our tests its isomer shifts missed 27 measured ones by 0.12 mm/s on average, and its splittings were typically a quarter off, and too large for tin(II)."}, "notes": ["The parameters are for atoms at rest. Velocities are for the γ ray of 23.87 keV. The splitting has the sign of eQVzz, for the excited level's tabulated quadrupole moment Q of −132 mb (Stone, IAEA, INDC(NDS)-0833, 2021). A site's number counts its element's sites in the structure's order.", "The isomer shift is against CaSnO₃ or SnO₂, from the density at the nucleus by a straight line that is fitted to the measured shifts of 27 sites. How well it ranks similar crystals hasn't been tested.", "Spin–orbit coupling is left out, which can move the gradients at and beside Sn. In our tests it moved some heavy elements' by next to nothing, and Bi's in Bi₂Se₃ by over half."], "caution": "The crystal's structure or ground state is in some doubt; see the notes after the results.", "structure": {"cell": {"a": 6.953, "b": 6.975, "c": 7.579, "beta": 110.71}, "sites": [["Cs", "1a", 0, 0, 0], ["Cs", "1a", 0.3461, 0, 0.6827], ["Cs", "1b", 0.0625, 0.5, 0.3336], ["Rb", "1b", 0.7264, 0.5, 0.6553], ["Zn", "2c", 0.5301, 0.2493, 0.172], ["Sn", "1a", 0.7456, 0, 0.4109], ["Sn", "1b", 0.3289, 0.5, 0.925]], "relaxed_in": "r²SCAN", "starting_structure": "a calculated one from the Open Quantum Materials Database"}, "values": {"sites": {"Sn1": {"isomer_shift_mm_per_s": 2.0, "quadrupole_splitting_mm_per_s": 0.17, "Vzz_1e21_V_per_m2": -1.98, "asymmetry": 0.61, "Vzz_axis": "at 77° to its shortest bond (to Zn)"}, "Sn2": {"isomer_shift_mm_per_s": 2.0, "quadrupole_splitting_mm_per_s": -0.15, "Vzz_1e21_V_per_m2": 1.85, "asymmetry": 0.08, "Vzz_axis": "at 54° to its shortest bond (to Zn)"}}, "mean_isomer_shift_mm_per_s": 2.0}, "ground_state": {"method": "r²SCAN", "program": "dft", "energy_above_hull_meV_per_atom": 1, "magnetic_order": "none"}, "notes_on_the_results": {"notes": ["By Löwdin's projections, Sn1's valence shell holds 1.61 s and 3.67 p electrons, of which the p orbital along the axis of Vzz holds 1.25 electrons, and the two across it 1.21 each on average; Sn2's valence shell holds 1.61 s and 3.66 p electrons, of which the p orbital along the axis of Vzz holds 1.25 electrons, and the two across it 1.20 each on average. These counts move charge from anions to cations, so they compare only between sites with like neighbours, and to about 0.03 electron. In our tests an imbalance of under 0.2 electron followed the gradient poorly. In a few test crystals an s electron was worth about +3.6 mm/s of shift, and a p electron −0.4.", "The remaining notes are on the crystal's structure and ground state.", "The crystal's relaxation moved far from the starting structure.", "At its size, the gap in r²SCAN is typically 20 to 40% too narrow, by our tests, and can be under half the real one."]}, "run_times": {"this_property": ["r²SCAN single point with electric field gradients (8 atoms, 120 k-points): 42 s on 4 vCPUs (Intel Xeon).", "r²SCAN single point (8 atoms, 120 k-points): 58 s on 4 vCPUs (Intel Xeon).", "Together these used 6.7 vCPU-minutes."]}}